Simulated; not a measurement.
{"material": "amorphous Mg₀.₈Sc₀.₂O₀.₉₄N₀.₁ on InAs", "family": "amorphous insulators on silicon, germanium and other cubic channels", "design": {"channel": "InAs", "host": "Mg", "guest": "Sc", "share": 0.2, "nitrogen": 0.1}, "what": "one periodic stack of amorphous Mg₀.₈Sc₀.₂O₀.₉₄N₀.₁ and InAs(001), with two interfaces", "formula": "In48Mg76Sc19As40N11O100", "method": "A stack is periodic, with two abrupt interfaces on InAs(001), and has no native oxide, interlayer, hydrogen or fixed charge. Both of the channel's faces end in In. The insulator has just enough extra anions to take the electrons of the faces' cut bonds. The insulator was melted and quenched between the faces by the learned potential PET-MAD, with every mass set to 25 u, under restraints that keep the channel whole, its back bonds free of anions, the anions apart and the film unpolarised. Then r²SCAN relaxed it for up to about eight steps at one k-point, with the channel's inner planes held, and lined up the two sides by the potentials at their atoms. The insulator's edges are medians over 6 cells of the glass alone, which PET-MAD quenched and r²SCAN relaxed. They are from PBE0 with 1/ε∞ of exact exchange, in one snapshot of PET-MAD's zero-point and 300 K vibrations. The channel's edges are HSE06's at r²SCAN's lattice, with the valence edge raised as spin–orbit coupling raises r²SCAN's. The code is our DFT code, but for the channel's lattice and spin–orbit shift and the glass's ε∞, which are VASP's.", "check_against_measurements": {"summary": "This method failed its check, against internal photoemission from one group on 12 channels and photoemission from seven groups on silicon. Between channels, a change in the insulator's conduction edge over the channel's valence edge was 0.68 eV off (root mean square), where 0.5 was allowed and predicting no change gives 0.70. A change of insulator was 0.69 eV off for electrons, against 0.64, and 0.87 for holes, against 0.92. Without silica, both were about twice as far off as predicting no change. Against internal photoemission, the conduction edges of insulators other than silica lay 0.5 eV too low on silicon, on average, and 0.5 eV too high on germanium. Barriers for holes were 0.7 eV too high on average, and Al₂O₃'s and HfO₂'s on silicon 0.9 to 2.3 eV too high. Nine of the alloy channels weren't compared, SiGe among them. The channel's gap, which the barrier for electrons subtracts, is unchecked, as are the density, the permittivity and the bonds.", "properties": {}}, "caveats": ["The potential feels no long-range field, and it sets where the ions near the interface end up, and so the interface's dipole. Melting eight pairs again in r²SCAN moved their mean barriers by up to 0.7 eV, and the standard errors leave that out.", "A stack has a gap if r²SCAN gives it over 0.3 eV at its one k-point. The others are averaged in, and the mean is unsound if they are the majority.", "By our own rule, a cell is partly crystallised if its cations' strongest Bragg peak is over half a perfect crystal's. Glassy ones have 0.15 to 0.4 of it, and some lie between.", "The hybrid's gaps of these glasses can miss those of real films by about 2 eV either way. Silica's is 9.9 eV against a measured 8.9 (Afanas'ev and Stesmans, 2000)."], "this_stack": {"electron_barrier_ev": 2.787, "hole_barrier_ev": 1.683, "r2scan_gap_at_one_k_point_ev": 1.231}, "mean_of_all_stacks": {"electron_barrier_ev": 2.784, "hole_barrier_ev": 1.686, "percent_with_a_gap": 90.0}, "partly_crystallised": false, "strongest_bragg_peak_of_the_cations": 0.287, "mean_atom_of_the_channel_faces": {"bonds_to_insulator_anions": 2.188, "bonds_to_insulator_cations": 0.812, "bonds_along_the_face": 0.0, "share_with_under_four_bonds": 0.0}, "largest_force_left_ev_angstrom": 0.051, "quench_ps": 14.1, "structure_from_learned_potential": {"lattice_angstrom": [[12.219, 0.0, 0.0], [0.0, 12.219, 0.0], [0.0, 0.0, 34.301]], "sites_fractional": [["In", 0.9796, 0.974, 0.4529], ["In", 0.2546, 0.2708, 0.4608], ["In", 0.9791, 0.4889, 0.4497], ["In", 0.2804, 0.7919, 0.4433], ["In", 0.4935, 0.0056, 0.4337], ["In", 0.7676, 0.2584, 0.4358], ["In", 0.4821, 0.4937, 0.4635], ["In", 0.7777, 0.7547, 0.4447], ["As", 0.1288, 0.3777, 0.4081], ["As", 0.3636, 0.1451, 0.401], ["As", 0.1269, 0.8888, 0.4024], ["As", 0.3802, 0.624, 0.4067], ["As", 0.613, 0.3813, 0.4042], ["As", 0.8848, 0.1133, 0.4004], ["As", 0.6351, 0.8721, 0.4018], ["As", 0.8775, 0.6179, 0.3989], ["In", 0.006, 0.2519, 0.3579], ["In", 0.2524, 0.0073, 0.356], ["In", 0.006, 0.7529, 0.3572], ["In", 0.2519, 0.5036, 0.3589], ["In", 0.5021, 0.2539, 0.3561], ["In", 0.7521, 0.0017, 0.355], ["In", 0.5007, 0.7464, 0.3575], ["In", 0.7436, 0.4949, 0.3564], ["As", 0.125, 0.125, 0.3117], ["As", 0.375, 0.375, 0.3117], ["As", 0.125, 0.625, 0.3117], ["As", 0.375, 0.875, 0.3117], ["As", 0.625, 0.125, 0.3117], ["As", 0.875, 0.375, 0.3117], ["As", 0.625, 0.625, 0.3117], ["As", 0.875, 0.875, 0.3117], ["In", 0.0, 0.0, 0.2672], ["In", 0.25, 0.25, 0.2672], ["In", 0.0, 0.5, 0.2672], ["In", 0.25, 0.75, 0.2672], ["In", 0.5, 0.0, 0.2672], ["In", 0.75, 0.25, 0.2672], ["In", 0.5, 0.5, 0.2672], ["In", 0.75, 0.75, 0.2672], ["As", 0.125, 0.375, 0.2226], ["As", 0.375, 0.125, 0.2226], ["As", 0.125, 0.875, 0.2226], ["As", 0.375, 0.625, 0.2226], ["As", 0.625, 0.375, 0.2226], ["As", 0.875, 0.125, 0.2226], ["As", 0.625, 0.875, 0.2226], ["As", 0.875, 0.625, 0.2226], ["In", 0.0, 0.25, 0.1781], ["In", 0.25, 0.0, 0.1781], ["In", 0.0, 0.75, 0.1781], ["In", 0.25, 0.5, 0.1781], ["In", 0.5, 0.25, 0.1781], ["In", 0.75, 0.0, 0.1781], ["In", 0.5, 0.75, 0.1781], ["In", 0.75, 0.5, 0.1781], ["As", 0.125, 0.125, 0.1336], ["As", 0.375, 0.375, 0.1336], ["As", 0.125, 0.625, 0.1336], ["As", 0.375, 0.875, 0.1336], ["As", 0.625, 0.125, 0.1336], ["As", 0.875, 0.375, 0.1336], ["As", 0.625, 0.625, 0.1336], ["As", 0.875, 0.875, 0.1336], ["In", 0.9938, 0.0065, 0.0887], ["In", 0.2457, 0.2541, 0.0907], ["In", 0.9878, 0.5155, 0.0889], ["In", 0.2371, 0.7623, 0.0902], ["In", 0.49, 0.0127, 0.0886], ["In", 0.7485, 0.2505, 0.0877], ["In", 0.5058, 0.4965, 0.09], ["In", 0.7502, 0.7523, 0.0876], ["As", 0.1161, 0.3823, 0.0491], ["As", 0.3744, 0.147, 0.0433], ["As", 0.1223, 0.8947, 0.0405], ["As", 0.3672, 0.6275, 0.0537], ["As", 0.6399, 0.3881, 0.0406], ["As", 0.8643, 0.1207, 0.0402], ["As", 0.6197, 0.8891, 0.0442], ["As", 0.8893, 0.6541, 0.04], ["In", 0.9991, 0.2557, 0.0045], ["In", 0.2245, 0.0485, 0.9994], ["In", 0.9846, 0.8322, 0.985], ["In", 0.2577, 0.4962, 0.0092], ["In", 0.4868, 0.2948, 0.9991], ["In", 0.7454, 0.9883, 0.9921], ["In", 0.4981, 0.7411, 0.0113], ["In", 0.7585, 0.5314, 0.9973], ["Mg", 0.8038, 0.8689, 0.522], ["O", 0.0951, 0.3903, 0.5954], ["Mg", 0.3848, 0.866, 0.599], ["N", 0.075, 0.8357, 0.764], ["O", 0.6444, 0.9059, 0.5135], ["O", 0.7168, 0.0685, 0.9418], ["Sc", 0.8444, 0.5774, 0.8029], ["Mg", 0.297, 0.6194, 0.5107], ["N", 0.4645, 0.6122, 0.5116], ["O", 0.5208, 0.7833, 0.5684], ["N", 0.8343, 0.5656, 0.9398], ["O", 0.0862, 0.1218, 0.5766], ["Mg", 0.9863, 0.2524, 0.5982], ["O", 0.5081, 0.1151, 0.4896], ["Sc", 0.376, 0.0288, 0.5096], ["Mg", 0.6728, 0.6912, 0.7448], ["Mg", 0.1037, 0.6693, 0.7825], ["O", 0.5735, 0.9645, 0.7069], ["O", 0.6143, 0.1565, 0.8723], ["O", 0.0892, 0.0284, 0.6863], ["O", 0.0051, 0.9607, 0.9409], ["N", 0.287, 0.9821, 0.7344], ["Mg", 0.6041, 0.276, 0.6681], ["O", 0.8019, 0.1693, 0.804], ["O", 0.0574, 0.3625, 0.7362], ["Mg", 0.1096, 0.2939, 0.7847], ["Mg", 0.1697, 0.7775, 0.5918], ["Mg", 0.5857, 0.8437, 0.88], ["O", 0.463, 0.1929, 0.7072], ["Mg", 0.5237, 0.4122, 0.6063], ["O", 0.1867, 0.7073, 0.8289], ["Sc", 0.4794, 0.5938, 0.8607], ["Mg", 0.003, 0.138, 0.8463], ["O", 0.1929, 0.5137, 0.6623], ["O", 0.3152, 0.7046, 0.6015], ["O", 0.7587, 0.3295, 0.8867], ["Mg", 0.1903, 0.4281, 0.7142], ["Mg", 0.2401, 0.3252, 0.6209], ["O", 0.867, 0.9931, 0.551], ["Mg", 0.363, 0.4809, 0.666], ["O", 0.4066, 0.7326, 0.9581], ["Mg", 0.8911, 0.0523, 0.7754], ["O", 0.0801, 0.6634, 0.6185], ["O", 0.8134, 0.747, 0.5589], ["Mg", 0.2921, 0.1753, 0.7068], ["Mg", 0.5318, 0.6292, 0.9397], ["O", 0.1667, 0.1758, 0.7487], ["O", 0.9547, 0.7632, 0.6864], ["Mg", 0.6014, 0.3902, 0.8776], ["Mg", 0.8366, 0.6264, 0.5207], ["O", 0.5798, 0.3326, 0.7613], ["Mg", 0.738, 0.5063, 0.6011], ["O", 0.5552, 0.1644, 0.6318], ["O", 0.8322, 0.659, 0.7483], ["Mg", 0.1257, 0.3928, 0.9338], ["Mg", 0.8114, 0.3776, 0.6652], ["O", 0.8494, 0.2581, 0.5606], ["O", 0.9895, 0.8855, 0.8667], ["Mg", 0.5616, 0.0824, 0.9216], ["O", 0.5898, 0.5649, 0.5893], ["Mg", 0.5555, 0.4678, 0.7965], ["Mg", 0.0393, 0.4504, 0.8403], ["O", 0.129, 0.1358, 0.8813], ["Mg", 0.6546, 0.9443, 0.7549], ["O", 0.6391, 0.7048, 0.904], ["N", 0.4023, 0.0129, 0.5687], ["Mg", 0.0207, 0.9661, 0.5713], ["Sc", 0.0971, 0.6543, 0.6802], ["O", 0.3852, 0.356, 0.4905], ["O", 0.2001, 0.291, 0.676], ["Mg", 0.9543, 0.479, 0.7414], ["O", 0.8211, 0.8532, 0.9596], ["O", 0.5897, 0.5545, 0.7471], ["Sc", 0.0577, 0.2258, 0.7001], ["Mg", 0.468, 0.3522, 0.7208], ["O", 0.8643, 0.3739, 0.4702], ["O", 0.9875, 0.2927, 0.8269], ["O", 0.6703, 0.8775, 0.6162], ["O", 0.3994, 0.8979, 0.4717], ["Mg", 0.3775, 0.8868, 0.936], ["Mg", 0.5241, 0.279, 0.5066], ["O", 0.3139, 0.099, 0.6518], ["N", 0.4217, 0.8835, 0.6586], ["O", 0.8969, 0.1093, 0.8898], ["O", 0.1516, 0.326, 0.5119], ["N", 0.9078, 0.829, 0.4772], ["Mg", 0.7418, 0.6064, 0.8754], ["O", 0.5148, 0.4123, 0.6699], ["O", 0.1904, 0.6268, 0.7354], ["O", 0.7345, 0.274, 0.702], ["O", 0.9704, 0.5369, 0.687], ["Mg", 0.0203, 0.593, 0.9394], ["O", 0.5534, 0.2887, 0.5641], ["O", 0.0764, 0.7362, 0.9457], ["O", 0.5175, 0.4939, 0.9105], ["O", 0.6641, 0.7166, 0.6881], ["O", 0.6969, 0.3618, 0.6233], ["Mg", 0.5776, 0.5701, 0.687], ["Mg", 0.4498, 0.6398, 0.574], ["O", 0.9384, 0.9007, 0.619], ["N", 0.4073, 0.5631, 0.8061], ["O", 0.2509, 0.8371, 0.9039], ["Mg", 0.8458, 0.1681, 0.6781], ["Sc", 0.3605, 0.5909, 0.7454], ["Sc", 0.2509, 0.08, 0.5963], ["O", 0.8118, 0.6374, 0.6232], ["O", 0.8153, 0.9144, 0.7671], ["Mg", 0.2561, 0.029, 0.8828], ["O", 0.6299, 0.6511, 0.9844], ["O", 0.2005, 0.9254, 0.6099], ["Mg", 0.2527, 0.6796, 0.932], ["N", 0.204, 0.3892, 0.8257], ["Mg", 0.7422, 0.7173, 0.948], ["Mg", 0.2932, 0.3679, 0.5419], ["Mg", 0.3429, 0.1888, 0.9311], ["O", 0.0034, 0.5491, 0.792], ["O", 0.3525, 0.1535, 0.8755], ["O", 0.2611, 0.3262, 0.9188], ["O", 0.4839, 0.3587, 0.839], ["Sc", 0.0914, 0.8926, 0.8199], ["Sc", 0.9356, 0.7418, 0.5993], ["Mg", 0.0352, 0.891, 0.6645], ["Sc", 0.7714, 0.3568, 0.517], ["Mg", 0.3429, 0.7356, 0.6606], ["O", 0.2549, 0.1248, 0.4961], ["O", 0.2974, 0.0313, 0.9447], ["O", 0.5925, 0.0567, 0.7874], ["Sc", 0.8271, 0.642, 0.682], ["N", 0.3364, 0.4235, 0.7382], ["Mg", 0.5245, 0.1764, 0.7615], ["Mg", 0.3037, 0.8001, 0.8513], ["O", 0.3565, 0.4471, 0.6096], ["O", 0.4636, 0.7633, 0.8503], ["O", 0.8186, 0.4043, 0.7714], ["O", 0.2507, 0.9498, 0.8306], ["O", 0.113, 0.158, 0.9766], ["Mg", 0.6905, 0.4261, 0.7349], ["Mg", 0.5743, 0.9359, 0.5686], ["O", 0.3895, 0.4257, 0.981], ["O", 0.7409, 0.1893, 0.4936], ["Mg", 0.3147, 0.0521, 0.7898], ["Mg", 0.6491, 0.0653, 0.5096], ["Mg", 0.2274, 0.8043, 0.738], ["Mg", 0.1196, 0.1695, 0.5217], ["Mg", 0.4751, 0.1981, 0.845], ["O", 0.3264, 0.5865, 0.8909], ["Sc", 0.8849, 0.4244, 0.9111], ["O", 0.9905, 0.5733, 0.5059], ["N", 0.9527, 0.2897, 0.657], ["O", 0.6242, 0.8007, 0.7811], ["Mg", 0.365, 0.4487, 0.9237], ["O", 0.3895, 0.1938, 0.7936], ["Sc", 0.8291, 0.3263, 0.8287], ["Mg", 0.6868, 0.0721, 0.8315], ["Mg", 0.0458, 0.7401, 0.5037], ["Sc", 0.3526, 0.3698, 0.798], ["Mg", 0.8052, 0.245, 0.7521], ["Mg", 0.4286, 0.8943, 0.7219], ["Sc", 0.8662, 0.9499, 0.8995], ["O", 0.6369, 0.5257, 0.8419], ["Mg", 0.4824, 0.7395, 0.7948], ["O", 0.7378, 0.5032, 0.6878], ["O", 0.0463, 0.8061, 0.5567], ["O", 0.2013, 0.729, 0.4912], ["Mg", 0.2201, 0.5535, 0.6033], ["Mg", 0.9199, 0.8039, 0.7427], ["O", 0.6615, 0.0716, 0.5668], ["O", 0.3078, 0.2362, 0.5799], ["O", 0.1926, 0.7964, 0.679], ["Mg", 0.0451, 0.432, 0.6489], ["O", 0.004, 0.0934, 0.4946], ["Mg", 0.76, 0.8317, 0.8144], ["O", 0.4186, 0.6172, 0.6862], ["Mg", 0.2564, 0.5592, 0.8394], ["Mg", 0.6216, 0.5472, 0.5268], ["O", 0.6971, 0.6726, 0.4932], ["O", 0.1768, 0.5381, 0.958], ["Mg", 0.5567, 0.7664, 0.5079], ["Mg", 0.6778, 0.7271, 0.5931], ["Sc", 0.7918, 0.9809, 0.6031], ["Mg", 0.2296, 0.2628, 0.8676], ["O", 0.0335, 0.0421, 0.8009], ["O", 0.7743, 0.4987, 0.546], ["Sc", 0.4747, 0.0615, 0.667], ["Sc", 0.6984, 0.2129, 0.5927], ["Mg", 0.252, 0.9539, 0.6695], ["Mg", 0.592, 0.8475, 0.6658], ["Mg", 0.0848, 0.4559, 0.5386], ["O", 0.5095, 0.9377, 0.9148], ["O", 0.0388, 0.4815, 0.8974], ["O", 0.9753, 0.3261, 0.9492], ["O", 0.8124, 0.6985, 0.836], ["O", 0.7291, 0.929, 0.8594], ["O", 0.8667, 0.4785, 0.8511], ["O", 0.2281, 0.5227, 0.5465], ["Mg", 0.7541, 0.1783, 0.9033], ["Sc", 0.1209, 0.0153, 0.7431], ["O", 0.4924, 0.2064, 0.9491], ["Mg", 0.0373, 0.1166, 0.9278], ["O", 0.6186, 0.4076, 0.4968], ["Mg", 0.4615, 0.1692, 0.5842], ["Mg", 0.8745, 0.1332, 0.5235], ["O", 0.3833, 0.7649, 0.7518], ["O", 0.9154, 0.145, 0.729], ["Mg", 0.0921, 0.8552, 0.9096], ["O", 0.7878, 0.1182, 0.6309]]}, "structure_after_r2scan": {"lattice_angstrom": [[12.219, 0.0, 0.0], [0.0, 12.219, 0.0], [0.0, 0.0, 34.301]], "sites_fractional": [["In", 0.9796, 0.9614, 0.4526], ["In", 0.2563, 0.2537, 0.4614], ["In", 0.9784, 0.4755, 0.4488], ["In", 0.279, 0.7765, 0.4411], ["In", 0.491, 0.9947, 0.4335], ["In", 0.7677, 0.2451, 0.436], ["In", 0.4866, 0.4724, 0.4637], ["In", 0.7772, 0.7418, 0.4451], ["As", 0.1319, 0.3693, 0.4083], ["As", 0.3643, 0.1375, 0.4008], ["As", 0.1276, 0.8812, 0.4019], ["As", 0.3848, 0.6138, 0.4058], ["As", 0.615, 0.3726, 0.4046], ["As", 0.8873, 0.1053, 0.3995], ["As", 0.6363, 0.8662, 0.402], ["As", 0.8793, 0.6087, 0.3983], ["In", 0.005, 0.2501, 0.3585], ["In", 0.2499, 0.0037, 0.3561], ["In", 0.0036, 0.7493, 0.3577], ["In", 0.2498, 0.501, 0.3593], ["In", 0.4996, 0.2503, 0.3563], ["In", 0.7496, 0.9992, 0.3552], ["In", 0.4988, 0.744, 0.3578], ["In", 0.7409, 0.4917, 0.3567], ["As", 0.125, 0.125, 0.3117], ["As", 0.375, 0.375, 0.3117], ["As", 0.125, 0.625, 0.3117], ["As", 0.375, 0.875, 0.3117], ["As", 0.625, 0.125, 0.3117], ["As", 0.875, 0.375, 0.3117], ["As", 0.625, 0.625, 0.3117], ["As", 0.875, 0.875, 0.3117], ["In", 0.0, 0.0, 0.2672], ["In", 0.25, 0.25, 0.2672], ["In", 0.0, 0.5, 0.2672], ["In", 0.25, 0.75, 0.2672], ["In", 0.5, 0.0, 0.2672], ["In", 0.75, 0.25, 0.2672], ["In", 0.5, 0.5, 0.2672], ["In", 0.75, 0.75, 0.2672], ["As", 0.125, 0.375, 0.2226], ["As", 0.375, 0.125, 0.2226], ["As", 0.125, 0.875, 0.2226], ["As", 0.375, 0.625, 0.2226], ["As", 0.625, 0.375, 0.2226], ["As", 0.875, 0.125, 0.2226], ["As", 0.625, 0.875, 0.2226], ["As", 0.875, 0.625, 0.2226], ["In", 0.0, 0.25, 0.1781], ["In", 0.25, 0.0, 0.1781], ["In", 0.0, 0.75, 0.1781], ["In", 0.25, 0.5, 0.1781], ["In", 0.5, 0.25, 0.1781], ["In", 0.75, 0.0, 0.1781], ["In", 0.5, 0.75, 0.1781], ["In", 0.75, 0.5, 0.1781], ["As", 0.125, 0.125, 0.1336], ["As", 0.375, 0.375, 0.1336], ["As", 0.125, 0.625, 0.1336], ["As", 0.375, 0.875, 0.1336], ["As", 0.625, 0.125, 0.1336], ["As", 0.875, 0.375, 0.1336], ["As", 0.625, 0.625, 0.1336], ["As", 0.875, 0.875, 0.1336], ["In", 0.997, 0.0029, 0.0877], ["In", 0.2486, 0.2501, 0.0899], ["In", 0.9913, 0.5119, 0.0882], ["In", 0.2408, 0.7582, 0.0897], ["In", 0.493, 0.0086, 0.0879], ["In", 0.7508, 0.2473, 0.0869], ["In", 0.5082, 0.4934, 0.0892], ["In", 0.7518, 0.7495, 0.0869], ["As", 0.1156, 0.3745, 0.048], ["As", 0.374, 0.1385, 0.0422], ["As", 0.1222, 0.8838, 0.0402], ["As", 0.3664, 0.6197, 0.0524], ["As", 0.6398, 0.3815, 0.0394], ["As", 0.8636, 0.1128, 0.0394], ["As", 0.6186, 0.88, 0.0428], ["As", 0.8907, 0.6494, 0.0391], ["In", 0.002, 0.2431, 0.0031], ["In", 0.2248, 0.0339, 0.9984], ["In", 0.9841, 0.8182, 0.9842], ["In", 0.2597, 0.485, 0.0076], ["In", 0.4876, 0.2828, 0.9976], ["In", 0.7475, 0.9746, 0.9907], ["In", 0.4999, 0.7287, 0.0094], ["In", 0.7613, 0.5221, 0.9962], ["Mg", 0.8117, 0.8499, 0.5221], ["O", 0.0955, 0.37, 0.5942], ["Mg", 0.3993, 0.8375, 0.5978], ["N", 0.0768, 0.8161, 0.7627], ["O", 0.6503, 0.8826, 0.5116], ["O", 0.7162, 0.0565, 0.9415], ["Sc", 0.8463, 0.5568, 0.8008], ["Mg", 0.2984, 0.6004, 0.5089], ["N", 0.4671, 0.5896, 0.5106], ["O", 0.5264, 0.7586, 0.5669], ["N", 0.8361, 0.5512, 0.9386], ["O", 0.0866, 0.102, 0.5758], ["Mg", 0.9874, 0.23, 0.5977], ["O", 0.509, 0.0937, 0.4892], ["Sc", 0.3747, 0.0075, 0.5089], ["Mg", 0.6741, 0.6714, 0.7432], ["Mg", 0.1056, 0.6492, 0.7812], ["O", 0.5761, 0.9416, 0.7057], ["O", 0.6163, 0.1395, 0.8714], ["O", 0.0855, 0.0098, 0.6866], ["O", 0.0075, 0.9465, 0.9412], ["N", 0.2875, 0.9605, 0.7314], ["Mg", 0.6027, 0.2492, 0.6679], ["O", 0.8051, 0.1497, 0.8044], ["O", 0.0616, 0.3353, 0.7355], ["Mg", 0.1137, 0.2713, 0.7847], ["Mg", 0.1715, 0.7562, 0.5926], ["Mg", 0.5865, 0.8263, 0.8787], ["O", 0.4649, 0.1683, 0.706], ["Mg", 0.5253, 0.3872, 0.6058], ["O", 0.1888, 0.6888, 0.8275], ["Sc", 0.4815, 0.5739, 0.8592], ["Mg", 0.0035, 0.1176, 0.8454], ["O", 0.1944, 0.4859, 0.6614], ["O", 0.3182, 0.6851, 0.6003], ["O", 0.762, 0.3125, 0.8857], ["Mg", 0.1941, 0.3958, 0.7122], ["Mg", 0.2383, 0.3015, 0.6206], ["O", 0.8755, 0.9721, 0.5511], ["Mg", 0.3645, 0.4579, 0.6643], ["O", 0.409, 0.7161, 0.9562], ["Mg", 0.8909, 0.0311, 0.7753], ["O", 0.0829, 0.6387, 0.6178], ["O", 0.8161, 0.7252, 0.5578], ["Mg", 0.2925, 0.1438, 0.7056], ["Mg", 0.5347, 0.6124, 0.9382], ["O", 0.1745, 0.1482, 0.7516], ["O", 0.96, 0.7391, 0.6853], ["Mg", 0.605, 0.3722, 0.8762], ["Mg", 0.8377, 0.6038, 0.5203], ["O", 0.5809, 0.3117, 0.7597], ["Mg", 0.7394, 0.4829, 0.6015], ["O", 0.5565, 0.1381, 0.6306], ["O", 0.8329, 0.639, 0.7465], ["Mg", 0.1279, 0.3783, 0.9328], ["Mg", 0.8106, 0.3508, 0.6643], ["O", 0.8509, 0.2369, 0.5602], ["O", 0.9914, 0.8675, 0.867], ["Mg", 0.5621, 0.0674, 0.9208], ["O", 0.5908, 0.5406, 0.5888], ["Mg", 0.558, 0.4479, 0.795], ["Mg", 0.0419, 0.4319, 0.8391], ["O", 0.1298, 0.1173, 0.8802], ["Mg", 0.6565, 0.9231, 0.7541], ["O", 0.6412, 0.6875, 0.902], ["N", 0.3998, 0.9866, 0.5679], ["Mg", 0.027, 0.9424, 0.5747], ["Sc", 0.0994, 0.6309, 0.6803], ["O", 0.3884, 0.3367, 0.4906], ["O", 0.2024, 0.26, 0.6754], ["Mg", 0.959, 0.4516, 0.7408], ["O", 0.8213, 0.8405, 0.9571], ["O", 0.5936, 0.5337, 0.7457], ["Sc", 0.0572, 0.1987, 0.6991], ["Mg", 0.4668, 0.3275, 0.7197], ["O", 0.8641, 0.3605, 0.4691], ["O", 0.9906, 0.2733, 0.8263], ["O", 0.6713, 0.855, 0.6149], ["O", 0.3955, 0.8838, 0.4688], ["Mg", 0.3792, 0.8704, 0.9344], ["Mg", 0.5256, 0.257, 0.5068], ["O", 0.3171, 0.0717, 0.6501], ["N", 0.4245, 0.8597, 0.6572], ["O", 0.8977, 0.0909, 0.889], ["O", 0.1563, 0.3074, 0.5112], ["N", 0.9114, 0.8138, 0.476], ["Mg", 0.7439, 0.589, 0.8734], ["O", 0.5146, 0.3869, 0.6686], ["O", 0.1924, 0.6094, 0.7341], ["O", 0.7346, 0.2489, 0.701], ["O", 0.9726, 0.5132, 0.6869], ["Mg", 0.0215, 0.5788, 0.9382], ["O", 0.5513, 0.2637, 0.564], ["O", 0.0763, 0.7221, 0.9453], ["O", 0.5228, 0.4754, 0.9097], ["O", 0.6668, 0.6932, 0.6861], ["O", 0.6968, 0.3367, 0.6222], ["Mg", 0.5795, 0.5473, 0.6859], ["Mg", 0.4514, 0.6151, 0.5727], ["O", 0.9351, 0.875, 0.6193], ["N", 0.4097, 0.5431, 0.8045], ["O", 0.2532, 0.8211, 0.9017], ["Mg", 0.8466, 0.1427, 0.6776], ["Sc", 0.3602, 0.5691, 0.744], ["Sc", 0.2492, 0.0555, 0.5962], ["O", 0.8144, 0.6149, 0.6222], ["O", 0.8174, 0.893, 0.7657], ["Mg", 0.2566, 0.0116, 0.8805], ["O", 0.6318, 0.6402, 0.983], ["O", 0.1768, 0.9084, 0.6114], ["Mg", 0.2565, 0.6618, 0.9302], ["N", 0.2067, 0.3706, 0.8249], ["Mg", 0.7438, 0.7036, 0.9457], ["Mg", 0.2973, 0.3497, 0.5431], ["Mg", 0.3417, 0.1702, 0.9306], ["O", 0.0056, 0.5281, 0.7901], ["O", 0.3537, 0.1356, 0.8749], ["O", 0.2625, 0.3089, 0.9183], ["O", 0.4862, 0.3407, 0.8385], ["Sc", 0.0917, 0.871, 0.8194], ["Sc", 0.9379, 0.7179, 0.5989], ["Mg", 0.0412, 0.8699, 0.6623], ["Sc", 0.7759, 0.3355, 0.517], ["Mg", 0.3456, 0.7131, 0.66], ["O", 0.2557, 0.1048, 0.4952], ["O", 0.2973, 0.0131, 0.9441], ["O", 0.5994, 0.038, 0.7859], ["Sc", 0.8303, 0.6184, 0.6817], ["N", 0.3376, 0.4025, 0.7374], ["Mg", 0.5266, 0.1553, 0.7608], ["Mg", 0.3054, 0.7845, 0.8488], ["O", 0.3568, 0.423, 0.6073], ["O", 0.4647, 0.7439, 0.8488], ["O", 0.8202, 0.3823, 0.7704], ["O", 0.2495, 0.9338, 0.8279], ["O", 0.1163, 0.1458, 0.9756], ["Mg", 0.6921, 0.4051, 0.7336], ["Mg", 0.5805, 0.9123, 0.5665], ["O", 0.392, 0.4151, 0.9799], ["O", 0.7436, 0.1694, 0.4925], ["Mg", 0.3035, 0.0444, 0.7864], ["Mg", 0.6522, 0.0433, 0.5077], ["Mg", 0.2296, 0.7828, 0.7368], ["Mg", 0.1213, 0.1515, 0.5215], ["Mg", 0.4759, 0.1803, 0.8442], ["O", 0.3298, 0.5658, 0.8897], ["Sc", 0.8866, 0.4088, 0.9096], ["O", 0.9917, 0.5548, 0.505], ["N", 0.9545, 0.2657, 0.6565], ["O", 0.6252, 0.7798, 0.78], ["Mg", 0.3699, 0.4289, 0.9222], ["O", 0.3927, 0.1765, 0.7924], ["Sc", 0.8328, 0.307, 0.8279], ["Mg", 0.6885, 0.0534, 0.831], ["Mg", 0.0476, 0.7219, 0.503], ["Sc", 0.3548, 0.3523, 0.7974], ["Mg", 0.8023, 0.2218, 0.7519], ["Mg", 0.4305, 0.873, 0.7216], ["Sc", 0.8676, 0.9319, 0.8989], ["O", 0.6397, 0.5067, 0.8401], ["Mg", 0.4842, 0.716, 0.7933], ["O", 0.74, 0.479, 0.6858], ["O", 0.0489, 0.7826, 0.5564], ["O", 0.2021, 0.7094, 0.4886], ["Mg", 0.2186, 0.5305, 0.6025], ["Mg", 0.922, 0.7829, 0.7413], ["O", 0.6668, 0.0477, 0.5647], ["O", 0.3057, 0.2114, 0.5795], ["O", 0.1954, 0.7735, 0.6774], ["Mg", 0.0433, 0.4104, 0.6479], ["O", 0.0038, 0.0846, 0.4922], ["Mg", 0.7607, 0.8115, 0.8134], ["O", 0.4205, 0.5931, 0.6845], ["Mg", 0.2588, 0.5409, 0.8382], ["Mg", 0.6244, 0.523, 0.527], ["O", 0.7004, 0.6486, 0.4916], ["O", 0.1773, 0.5239, 0.9566], ["Mg", 0.5639, 0.7411, 0.5075], ["Mg", 0.6825, 0.7039, 0.5933], ["Sc", 0.7939, 0.958, 0.6024], ["Mg", 0.2305, 0.2452, 0.8672], ["O", 0.0328, 0.0196, 0.8003], ["O", 0.7768, 0.4767, 0.5463], ["Sc", 0.477, 0.0362, 0.6664], ["Sc", 0.6977, 0.1885, 0.5923], ["Mg", 0.2557, 0.9288, 0.6687], ["Mg", 0.5952, 0.8247, 0.665], ["Mg", 0.0878, 0.4366, 0.5372], ["O", 0.5125, 0.9211, 0.9139], ["O", 0.0406, 0.4664, 0.8963], ["O", 0.9778, 0.3084, 0.9471], ["O", 0.8161, 0.6786, 0.8339], ["O", 0.7322, 0.9102, 0.8585], ["O", 0.8696, 0.4598, 0.8496], ["O", 0.23, 0.5051, 0.5453], ["Mg", 0.7566, 0.1618, 0.9024], ["Sc", 0.1194, 0.9894, 0.7427], ["O", 0.4911, 0.1927, 0.9479], ["Mg", 0.0383, 0.102, 0.9272], ["O", 0.6221, 0.3836, 0.4971], ["Mg", 0.4582, 0.1454, 0.5844], ["Mg", 0.877, 0.1117, 0.524], ["O", 0.3856, 0.7429, 0.7501], ["O", 0.9149, 0.1233, 0.7289], ["Mg", 0.0951, 0.8415, 0.9098], ["O", 0.7882, 0.0951, 0.6301]]}, "definitions": "The barrier for holes is the channel's valence edge less the insulator's, and that for electrons is the insulator's conduction edge less the channel's. By our own rule, the glass's valence edge passes over one filled level for every 20 anions, which in oxides usually puts it 0.2 to 0.7 eV under the highest, and with nitrogen can put it further. Its conduction edge passes over up to as many empty levels that are spread over fewer than ten atoms.", "run_times": ["r²SCAN and HSE06 on the channel's crystal in our DFT code (8 atoms): 52 s on 16 vCPUs (AMD EPYC).", "melt, quench and vibrations of the glass with PET-MAD, 6 runs (123 atoms): 1,158 to 2,441 s each on 4 vCPUs (AMD EPYC, Intel Xeon).", "r²SCAN relaxation of the glass in our DFT code, 6 runs (123 atoms): 142 to 513 s each on 16 vCPUs (Intel Xeon).", "levels of the glass in our DFT code, once with HSE06 and twice with dielectric-dependent PBE0, 6 runs (123 atoms): 346 to 583 s each on 16 vCPUs (AMD EPYC).", "melt and quench of the insulator on the channel with PET-MAD, 10 runs (294 atoms): 1,305 to 1,691 s each on 16 vCPUs (AMD EPYC).", "r²SCAN relaxation of the stack in our DFT code, 10 runs (294 atoms): 395 to 929 s each on 16 vCPUs (AMD EPYC, Intel Xeon)."]}